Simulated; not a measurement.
{"formula": "Nd3Tl5", "space_group": "Cmcm", "property": "electric field gradients and quadrupole couplings", "method": {"name": "r²SCAN", "program": "our DFT code", "known_error": "In our tests on 74 crystals, 83 quadrupole couplings of various elements lay typically 10% from the measured ones, and within 25% four times in five, though small ones can be far off."}, "notes": ["The gradients are for atoms at rest. Vzz is the tensor's principal value of largest size. A site's number counts its element's sites in the structure's order.", "Spin–orbit coupling is left out, which can move the gradients at and beside Tl. In our tests it moved some heavy elements' by next to nothing, and Bi's in Bi₂Se₃ by over half.", "We haven't compared a gradient at Tl1, Tl2 and Tl3 with measurement, so the known error doesn't cover it.", "In our tests on five metals of lanthanides with 4f in the core, each relaxed in both codes, our DFT code's and VASP's gradients at atoms other than the lanthanide and Pt differed by up to a quarter, and small ones and their asymmetries by more.", "The remaining notes are on the crystal's structure and ground state.", "Nd is calculated as trivalent, with its 4f electrons held in the core, so their moment and levels are left out. Its PAW file is pslibrary's, regenerated with an added f projector that was set by agreement with VASP.", "The ground state's values with spin–orbit coupling are our DFT code's without it, plus the changes that VASP finds in r²SCAN, since our DFT code can't add it with our PAW files that hold 4f electrons in the core."], "caution": "Some of these results are doubtful; see the notes after them.", "values": {"sites": {"Nd1": {"Vzz_1e21_V_per_m2": null}, "Nd2": {"Vzz_1e21_V_per_m2": null}, "Tl1": {"Vzz_1e21_V_per_m2": -24.7, "asymmetry": 0.26, "Vzz_axis": "along c"}, "Tl2": {"Vzz_1e21_V_per_m2": 16.4, "asymmetry": 0.05, "Vzz_axis": "towards a neighbouring Tl"}, "Tl3": {"Vzz_1e21_V_per_m2": 23.2, "asymmetry": 0.09, "Vzz_axis": "towards a neighbouring Tl"}}}, "structure": {"cell": {"a": 10.274, "b": 8.334, "c": 10.644}, "sites": [["Nd", "4c", 0, 0.1266, 0.25], ["Nd", "8e", 0.2969, 0, 0], ["Tl", "4c", 0, 0.5098, 0.25], ["Tl", "8f", 0, 0.1928, 0.5433], ["Tl", "8g", 0.2161, 0.793, 0.25]], "relaxed_in": "r²SCAN", "starting_structure": "a calculated one from the Materials Project"}, "ground_state": {"method": "r²SCAN", "program": "our DFT code", "energy_above_hull_meV_per_atom": 0, "magnetic_order_without_4f_moments": "none"}, "notes_on_the_results": {"notes": ["In 10²¹ V/m², Vzz comes out as −0.64 (asymmetry 0.51) at Nd1 and +3.37 (asymmetry 0.88) at Nd2. That isn't given as a value, since the 4f electrons are frozen as a round shell, which leaves out their own gradient.", "By Löwdin's projections, Tl1's p orbital along the axis of Vzz holds 0.74 electrons, and the two across it 0.59 each on average; Tl2's p orbital along the axis of Vzz holds 0.62 electrons, and the two across it 0.74 each on average; Tl3's p orbital along the axis of Vzz holds 0.59 electrons, and the two across it 0.76 each on average. These counts move charge from anions to cations, so they compare only between sites with like neighbours, and to about 0.03 electron. In our tests an imbalance of under 0.2 electron followed the gradient poorly.", "Where the asymmetry is near 1, Vzz's sign and axis say little."]}, "run_times": {"this_property": ["Our DFT code, r²SCAN single point with electric field gradients, 2 runs (16 atoms): 12 s (192 k-points) and 23 s (500 k-points) on 16 vCPUs (AMD EPYC).", "Our DFT code, r²SCAN single point (16 atoms, 192 k-points): 18 s on 16 vCPUs (AMD EPYC).", "Together these used 14 vCPU-minutes."]}}